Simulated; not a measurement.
{"material": "Nb₃Au₂ on SiGe(001)", "family": "metallic compounds on silicon and germanium", "design": {"semiconductor": "SiGe", "face": "(001)", "contact": "Nb3Au2"}, "name": "Nb₃Au₂ on SiGe(001)", "semiconductor": "SiGe", "semiconductor_face": "(001)", "contact": "Nb3Au2", "contact_structure": "relaxed from COD 1510447", "contact_space_group": "I4/mmm", "spin": "none, so any magnetic order is left out", "terminating_element": null, "segregated_element": null, "method": "Periodic cells of alternating semiconductor and contact, each with two interfaces and its own orientation of the contact, which takes the strain. The learned potential PET-MAD chose each cell's endings and arrangement. Our DFT code then relaxed all but the semiconductor's middle in r²SCAN (PAW, 480 eV). A barrier joins r²SCAN's Fermi level to the bulk's HSE06 band edges through the electrostatic potential in that middle, with spin–orbit coupling in the valence edge. It and the interface energy are means of the cell's two interfaces. The interface energy is against the bulk semiconductor and the strained contact, whose strain energy is the learned potential's, at the chemical potentials given, which are in the middle of any range that is left free, and against the pure element for any added atoms. That with no reservoir has each cell at the potentials that favour it least, of those that the two crystals allow. A relaxation has settled once its forces are under 0.12 eV/Å and the next step promises under 0.03 eV, or once they are under 0.35 eV/Å and two steps have gained under 0.03 eV.", "check_against_measurements": {"summary": "This method failed its comparison with measurements on such contacts. Against published barriers of 12 compound contacts on Si and Ge, half of them sputtered nitrides and most with one reading, it was 0.30 eV off (root mean square). The difference between two contacts was 0.36 eV off, which is worse than the 0.26 eV of predicting none, and had the right sign in only 7 of 18 pairs that differ by 0.2 eV or more. Three of the nitrides, including the worst miss, had an amorphous layer at the interface, which the calculation lacks, but it fails without them too. SiGe and interface energies are unchecked. So these values are this method's, and aren't known to be a real contact's.", "properties": {}}, "notes": ["every interface is clean and at 0 K; the search lets the outer 3 to 4 Å of each crystal mix, which for a reactive metal can take up most or all of the contact, as that may be only 11 Å thick", "the search is short and can miss the lowest arrangement, and the barriers have no image lowering or band bending", "the k-mesh is shifted to leave out the zone's centre, so states at a band's very edge aren't sampled; a negative barrier means that the Fermi level lies in the band, and its size is rough", "VASP supplied the band edges' small steps from the k-mesh to the true extrema, and the spin–orbit shift", "SiGe is an ordered crystal, which stands for the alloy with equal parts"], "caution": "Some of these results are doubtful; see the notes after them.", "electron_barrier_eV": 0.5, "hole_barrier_eV": 0.53, "hse06_band_gap_eV": 1.03, "interface_energy_J_per_m2": 0.34, "interface_energy_with_no_reservoir_J_per_m2": 0.49, "values_are": "means over the cells", "cells_without_a_result": 0, "barrier_standard_error_eV": 0.14, "barrier_standard_error_is": "from the 0.14 eV by which such a contact's cells usually scatter", "chemical_potentials_against_the_elements_eV": {"Si": 0.01, "Ge": 0.01, "Nb": -0.16, "Au": -0.24}, "cells": [{"contact_face": "(001)", "contact_strains_percent": [3.1, 3.1], "area_angstrom2": 61.5, "formula": "Au21Ge35Nb38Si36", "electron_barrier_eV": 0.5, "hole_barrier_eV": 0.53, "interface_energy_J_per_m2": 0.34, "rough_electron_barriers_at_the_semiconductors_upper_and_lower_faces_from_the_field_in_its_middle_eV": [0.41, 0.6], "k_mesh": [4, 4, 1], "largest_force_eV_per_angstrom": 0.211, "relaxation_settled": true, "thickest_mixed_layer_angstrom": 2.0, "contact_atoms": 59, "contact_atoms_over_3.6_angstrom_from_the_semiconductors": 35, "structure_from_the_learned_potential": {"lattice_angstrom": [[7.841, 0.0, 0.0], [0.0, 7.841, 0.0], [-0.323, 3.102, 41.125]], "species": ["Au", "Au", "Au", "Au", "Au", "Nb", "Nb", "Nb", "Nb", "Nb", "Nb", "Nb", "Nb", "Nb", "Nb", "Si", "Ge", "Si", "Si", "Si", "Au", "Ge", "Nb", "Ge", "Ge", "Si", "Si", "Si", "Si", "Ge", "Ge", "Ge", "Ge", "Si", "Si", "Si", "Si", "Ge", "Ge", "Ge", "Ge", "Si", "Si", "Si", "Si", "Ge", "Ge", "Ge", "Ge", "Si", "Si", "Si", "Si", "Ge", "Ge", "Ge", "Ge", "Si", "Si", "Si", "Si", "Ge", "Ge", "Ge", "Ge", "Si", "Si", "Si", "Si", "Ge", "Ge", "Ge", "Ge", "Si", "Si", "Si", "Si", "Ge", "Ge", "Ge", "Ge", "Nb", "Nb", "Si", "Si", "Ge", "Ge", "Ge", "Si", "Si", "Nb", "Nb", "Nb", "Nb", "Nb", "Nb", "Nb", "Nb", "Nb", "Nb", "Au", "Au", "Au", "Au", "Au", "Au", "Au", "Au", "Au", "Au", "Nb", "Nb", "Nb", "Nb", "Nb", "Nb", "Nb", "Nb", "Nb", "Nb", "Nb", "Nb", "Nb", "Nb", "Nb", "Au", "Au", "Au", "Au", "Au"], "cartesian_positions_angstrom": [[1.856, 7.406, -16.377], [4.989, 1.132, -16.326], [0.254, 2.703, -16.324], [3.412, 4.285, -16.306], [6.554, 5.842, -16.297], [2.632, 1.925, -14.985], [1.068, 5.058, -14.937], [7.334, 0.353, -14.914], [5.739, 3.515, -14.894], [4.203, 6.622, -14.892], [1.835, 7.379, -13.419], [5.003, 1.164, -13.308], [0.257, 2.746, -13.302], [6.566, 5.86, -13.207], [3.427, 4.302, -13.171], [1.087, 5.032, -12.349], [2.529, 1.805, -12.355], [7.407, 0.414, -12.319], [4.169, 6.745, -12.296], [5.833, 3.493, -12.279], [4.118, 2.55, -10.601], [0.029, 2.194, -10.542], [5.751, 7.696, -10.512], [-0.01, 6.172, -10.47], [3.773, 5.293, -10.371], [2.102, 2.033, -9.197], [5.926, 2.025, -9.07], [5.792, 5.704, -8.974], [1.892, 5.901, -9.013], [1.996, 0.086, -7.721], [1.916, 3.904, -7.668], [5.863, 7.806, -7.632], [5.91, 3.846, -7.513], [3.871, 3.919, -6.245], [3.904, 0.009, -6.256], [0.04, 3.913, -6.198], [0.03, 0.008, -6.294], [3.921, 5.881, -4.852], [3.921, 1.96, -4.852], [0.0, 5.881, -4.852], [0.0, 1.96, -4.852], [5.881, 1.96, -3.465], [5.881, 5.881, -3.465], [1.96, 1.96, -3.465], [1.96, 5.881, -3.465], [5.881, 3.921, -2.079], [5.881, 0.0, -2.079], [1.96, 3.921, -2.079], [1.96, 0.0, -2.079], [0.0, 0.0, -0.693], [0.0, 3.921, -0.693], [3.921, 0.0, -0.693], [3.921, 3.921, -0.693], [0.0, 1.96, 0.693], [0.0, 5.881, 0.693], [3.921, 1.96, 0.693], [3.921, 5.881, 0.693], [1.96, 5.881, 2.079], [1.96, 1.96, 2.079], [5.881, 5.881, 2.079], [5.881, 1.96, 2.079], [1.96, 0.0, 3.465], [1.96, 3.921, 3.465], [5.881, 0.0, 3.465], [5.881, 3.921, 3.465], [3.921, 3.921, 4.852], [3.921, 0.0, 4.852], [7.841, 3.921, 4.852], [7.841, 0.0, 4.852], [3.923, 5.875, 6.271], [3.915, 1.964, 6.332], [7.852, 5.879, 6.2], [7.847, 1.96, 6.183], [5.945, 5.926, 7.624], [1.908, 5.811, 7.638], [5.981, 1.999, 7.657], [1.857, 1.953, 7.681], [1.888, 7.764, 9.042], [6.01, 3.984, 9.063], [6.003, 0.0, 9.106], [1.81, 3.93, 9.202], [0.026, 1.836, 9.831], [0.044, 5.975, 10.176], [3.927, 0.001, 10.309], [3.942, 3.88, 10.331], [7.007, 3.504, 11.717], [5.519, 6.463, 11.713], [3.874, 1.917, 11.707], [0.74, 0.295, 11.783], [2.253, 5.128, 11.788], [1.496, 2.647, 12.809], [6.26, 1.132, 12.82], [3.147, 7.379, 12.829], [4.575, 4.252, 12.86], [7.826, 5.819, 12.898], [0.719, 0.387, 14.409], [7.012, 3.392, 14.424], [3.881, 1.869, 14.404], [5.405, 6.615, 14.421], [2.318, 5.001, 14.42], [7.784, 5.809, 15.819], [3.06, 7.379, 15.834], [4.672, 4.222, 15.842], [1.538, 2.676, 15.847], [6.21, 1.089, 15.86], [5.43, 6.58, 17.33], [0.729, 0.318, 17.333], [7.018, 3.448, 17.333], [3.87, 1.878, 17.334], [2.305, 5.024, 17.326], [7.789, 5.805, 18.822], [3.084, 7.373, 18.824], [1.522, 2.67, 18.826], [6.221, 1.098, 18.828], [4.656, 4.233, 18.827], [2.304, 5.03, 20.314], [5.438, 6.594, 20.323], [3.875, 1.888, 20.323], [0.734, 0.318, 20.318], [7.008, 3.458, 20.32], [7.786, 5.806, 21.806], [3.085, 7.384, 21.813], [1.525, 2.674, 21.8], [6.228, 1.102, 21.815], [4.655, 4.246, 21.809], [2.304, 5.034, 23.291], [5.434, 6.599, 23.313], [3.89, 1.883, 23.307], [0.73, 0.313, 23.3], [7.004, 3.45, 23.302]]}, "structure_relaxed_in_r2scan": {"lattice_angstrom": [[7.841, 0.0, 0.0], [0.0, 7.841, 0.0], [-0.245, 3.073, 41.088]], "species": ["Au", "Au", "Au", "Au", "Au", "Nb", "Nb", "Nb", "Nb", "Nb", "Nb", "Nb", "Nb", "Nb", "Nb", "Si", "Ge", "Si", "Si", "Si", "Au", "Ge", "Nb", "Ge", "Ge", "Si", "Si", "Si", "Si", "Ge", "Ge", "Ge", "Ge", "Si", "Si", "Si", "Si", "Ge", "Ge", "Ge", "Ge", "Si", "Si", "Si", "Si", "Ge", "Ge", "Ge", "Ge", "Si", "Si", "Si", "Si", "Ge", "Ge", "Ge", "Ge", "Si", "Si", "Si", "Si", "Ge", "Ge", "Ge", "Ge", "Si", "Si", "Si", "Si", "Ge", "Ge", "Ge", "Ge", "Si", "Si", "Si", "Si", "Ge", "Ge", "Ge", "Ge", "Nb", "Nb", "Si", "Si", "Ge", "Ge", "Ge", "Si", "Si", "Nb", "Nb", "Nb", "Nb", "Nb", "Nb", "Nb", "Nb", "Nb", "Nb", "Au", "Au", "Au", "Au", "Au", "Au", "Au", "Au", "Au", "Au", "Nb", "Nb", "Nb", "Nb", "Nb", "Nb", "Nb", "Nb", "Nb", "Nb", "Nb", "Nb", "Nb", "Nb", "Nb", "Au", "Au", "Au", "Au", "Au"], "cartesian_positions_angstrom": [[1.776, 7.447, -16.346], [4.9, 1.156, -16.315], [0.194, 2.734, -16.334], [3.327, 4.305, -16.304], [6.469, 5.88, -16.269], [2.551, 1.95, -14.973], [0.987, 5.086, -14.944], [7.281, 0.409, -14.912], [5.684, 3.519, -14.908], [4.091, 6.631, -14.895], [1.797, 7.348, -13.338], [4.956, 1.164, -13.305], [0.225, 2.731, -13.303], [6.529, 5.857, -13.212], [3.434, 4.284, -13.187], [1.073, 4.991, -12.361], [2.513, 1.814, -12.33], [7.342, 0.416, -12.322], [4.184, 6.708, -12.299], [5.814, 3.518, -12.261], [4.145, 2.551, -10.6], [0.048, 2.164, -10.547], [5.736, 7.612, -10.498], [0.147, 6.345, -10.62], [3.779, 5.292, -10.362], [2.114, 2.015, -9.214], [5.93, 2.016, -9.084], [5.765, 5.734, -8.915], [1.895, 5.887, -9.005], [2.008, 0.077, -7.724], [1.93, 3.885, -7.673], [5.858, 7.845, -7.62], [5.931, 3.83, -7.528], [3.886, 3.917, -6.248], [3.9, 0.011, -6.244], [0.053, 3.908, -6.2], [0.035, 0.008, -6.297], [3.921, 5.881, -4.852], [3.921, 1.96, -4.852], [0.0, 5.881, -4.852], [0.0, 1.96, -4.852], [5.881, 1.96, -3.465], [5.881, 5.881, -3.465], [1.96, 1.96, -3.465], [1.96, 5.881, -3.465], [5.881, 3.921, -2.079], [5.881, 0.0, -2.079], [1.96, 3.921, -2.079], [1.96, 0.0, -2.079], [0.0, 0.0, -0.693], [0.0, 3.921, -0.693], [3.921, 0.0, -0.693], [3.921, 3.921, -0.693], [0.0, 1.96, 0.693], [0.0, 5.881, 0.693], [3.921, 1.96, 0.693], [3.921, 5.881, 0.693], [1.96, 5.881, 2.079], [1.96, 1.96, 2.079], [5.881, 5.881, 2.079], [5.881, 1.96, 2.079], [1.96, 0.0, 3.465], [1.96, 3.921, 3.465], [5.881, 0.0, 3.465], [5.881, 3.921, 3.465], [3.921, 3.921, 4.852], [3.921, 0.0, 4.852], [7.841, 3.921, 4.852], [7.841, 0.0, 4.852], [3.914, 5.878, 6.287], [3.907, 1.96, 6.302], [7.845, 5.878, 6.213], [7.832, 1.965, 6.176], [5.943, 5.903, 7.638], [1.893, 5.815, 7.66], [5.952, 1.94, 7.631], [1.862, 1.978, 7.637], [1.826, 7.816, 8.995], [6.015, 3.922, 9.01], [5.966, -0.027, 9.166], [1.845, 3.916, 9.23], [0.014, 1.837, 9.845], [0.02, 5.869, 10.168], [3.822, -0.072, 10.324], [3.999, 3.914, 10.349], [6.97, 3.461, 11.771], [5.552, 6.422, 11.696], [3.899, 1.898, 11.715], [0.812, 0.314, 11.809], [2.258, 5.216, 11.728], [1.487, 2.673, 12.826], [6.312, 1.095, 12.864], [3.215, 7.381, 12.856], [4.542, 4.254, 12.875], [7.849, 5.818, 12.87], [0.732, 0.389, 14.441], [7.038, 3.373, 14.452], [3.898, 1.878, 14.406], [5.456, 6.586, 14.433], [2.324, 5.024, 14.409], [7.807, 5.806, 15.827], [3.087, 7.371, 15.844], [4.685, 4.226, 15.854], [1.56, 2.686, 15.867], [6.214, 1.077, 15.892], [5.445, 6.567, 17.335], [0.748, 0.317, 17.337], [7.027, 3.449, 17.337], [3.879, 1.877, 17.328], [2.322, 5.035, 17.326], [7.806, 5.806, 18.791], [3.104, 7.378, 18.804], [1.534, 2.675, 18.803], [6.231, 1.095, 18.814], [4.659, 4.221, 18.802], [2.306, 5.022, 20.304], [5.446, 6.59, 20.312], [3.876, 1.884, 20.309], [0.74, 0.319, 20.308], [7.014, 3.454, 20.311], [7.786, 5.803, 21.811], [3.079, 7.382, 21.822], [1.523, 2.671, 21.81], [6.226, 1.1, 21.83], [4.664, 4.245, 21.816], [2.31, 5.029, 23.275], [5.436, 6.602, 23.297], [3.887, 1.882, 23.294], [0.726, 0.327, 23.283], [7.004, 3.449, 23.292]]}}], "notes_on_the_results": {"notes": ["in its cell the two crystals have mixed, so the interface isn't abrupt: the barrier there is that of the mixed layer found, and not of the contact's own crystal and face, and the interface energy includes the heat of that reaction, as far as this thin cell and short search let it go", "the search could add or remove atoms at the chemical potentials given, as if from a reservoir, and the interface energy includes what that gained; had the two crystals been their only source, with pure elements left over, the same cells would give 0.49 J/m², or less if those elements reacted in turn"]}, "run_times": ["structure search with the learned potential PET-MAD (130 atoms): 597 s on 16 vCPUs (AMD EPYC).", "r²SCAN relaxation in our DFT code (130 atoms): 249 s on 16 vCPUs (Intel Xeon).", "r²SCAN single point in our DFT code (130 atoms): 1,265 s on 16 vCPUs (Intel Xeon)."]}